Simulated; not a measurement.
{"step": "Ru(CH2CHCHCH2)(PhEt)* → Ru(PhEt)* + CH2CHCHCH2*", "covered_by": "O*, 8 in the cell, or 5.0 a nm²", "abbreviations": {"PhEt": "ethylbenzene, C8H10"}, "face": "Ru(0001)", "about": "Part of a network of reactions for the thermal atomic layer deposition of Ru on itself. The slab was cut from the crystal at rev-vdW-DF2's lattice (a = 2.711, c = 4.276 Å), and is 6.4 Å thick, with its lowest 50% of atoms held. In rev-vdW-DF2's tests of this slab with Cl, CO and an adatom, a finer k-mesh than the energies' moved an energy of adsorption by up to 0.01 eV (0.5%), a wider cell (where the site was the same) by 0.01 eV (0.6%), and more held layers by 0.07 eV (3.3%), where the percentages are of those energies' mean size.", "method": "Plane-wave PAW DFT in our DFT code. rev-vdW-DF2 made the structures and vibrations, from starts that learned potentials proposed, and r²SCAN+rVV10, optB88-vdW and RPBE are single points on those structures. optB88-vdW is close kin to rev-vdW-DF2, so their agreement shows little. RPBE has no dispersion, so it binds large fragments too weakly, to the slab and to each other. A star marks what is adsorbed. Energies are electronic, with no zero-point energy unless they say so. PET-MAD ran with D3 dispersion. The slab is Ru100, with its lowest 50 atoms held, in a cell of 1.59 nm² by 25 Å, with a dipole correction. Its k-mesh is 2×2 shifted for structures and 3×3 shifted for energies, which are extrapolated from a Gaussian smearing of 0.2 eV. Each energy had a search for lower electronic states. rev-vdW-DF2's also tested for a magnet, and the other methods have spin only where it found one. In a bond or a structure the slab's atoms are marked (s) and the layer's (l), and z is from the slab's highest atom under the layer alone. Atoms count as bonded within 1.22 times the sum of their covalent radii plus 0.1 Å, and hollows of different stacking aren't told apart. Wavenumbers are with the slab held still, so by the reduced mass the stretch of a bond to one of its atoms is too low, by up to about half where that atom is much the lighter. The layer is held still too, so the stretch of a heavy atom's bond to one of its light atoms can be several times too low. The layer's copies are spectators, and whatever the equation names is added to them. Every structure has that same count, which stay whole on the slab but are arranged anew, and its energy is taken against the layer alone, as its own search arranged it, which needn't be the lowest way. What is added can squeeze the spectators into the rest of a small cell, which can cost more than on a wide face at this coverage. Only a metal atom that is added, bare or in a complex, may bond to spectators, and not if one of its ligands is their like. Any other bond to one counts as another species, and so as another step. Whether such a layer would form, or last at a process's temperature, isn't tested here. Each reactant and product is at its lowest found, in a cell of its own with the whole layer. But Ru(CH2CHCHCH2)(PhEt)* was sought by landing the free molecule, so a lower form may lie behind a barrier. A path may pass through such a form, and the values still count from the given one.", "the_layer_alone_in_rev-vdW-DF2": {"copies_by_their_bonds": {"O to 3 Ru": 8}}, "search": "The learned potential PET-MAD began 32 scans, tried tops in 128 further arrangements of the spectators, and refined the lowest. Another search began from a low pose of Ru(CH2CHCHCH2)(PhEt)* that DFT had relaxed. DFT tried only the lowest few paths, and a lower one may exist. Moves between sites, of the spectators too, are taken to be faster than the step.", "known_errors": ["Against 15 barriers of small molecules on Ru, Rh, Ir and NiAl, derived from measurements (three are those of functionals that match molecular beams, one of them RPBE), the mean absolute error was 0.41 eV (46% of the mean size) in rev-vdW-DF2, 0.50 (55%) in r²SCAN+rVV10, 0.35 (39%) in optB88-vdW and 0.16 (18%) in RPBE. On average rev-vdW-DF2 put the 7 from the gas 0.56 eV (77%) too low, the 5 splittings on the surface 0.29 eV (31%) too low and the 3 recombinations 0.28 eV (22%) too high. In rev-vdW-DF2, 29 differences between them of over 0.2 eV (0.87 on average) were 58% off, and 86% had the right sign. So rev-vdW-DF2 missed our pass mark (0.2 eV and 25%, with differences under 50% off and 85% right in sign). RPBE met it. Trends between faces are barely tested. No measured case had a halogen, a precursor or a large ligand, or was on Mo or a silicide.", "In all 26 whole reactions that were checked against tabulated enthalpies (of metal halides, carbonyls and RuO₄), all four methods put the way from the gaseous precursor to the film too far uphill, by a mean 1.6 to 1.9 eV a molecule (47% to 57% of the mean size). Their spread doesn't show this error, and how it's shared among the steps is unknown.", "That check is of clean faces. Among spectators only two values were checked, water's binding among O on Ru and CO's barrier to burning among O on Rh (with 0.44 of a layer, against the measured 0.5), and the mean absolute error was 0.18 eV (20% of the mean size) in rev-vdW-DF2, 0.33 (37%) in r²SCAN+rVV10, 0.18 (21%) in optB88-vdW and 0.27 (30%) in RPBE. These are too few for a pass.", "A lower arrangement may exist. A fragment that is no step's reactant has seldom had such a start.", "Of 161 random states and tops on covered faces, a search twice as long from another seed found one lower by over 0.1 eV for 29 (18%), by 1.12 eV at most, and only a higher one for 25. It found one for 1 of the 2 that had none.", "In 14 random cases with no spin in the narrower cells, VASP's r²SCAN+rVV10 gave the saddles' heights over their two ends within 0.008 eV of this program's on average (1.0% of their mean size), and 0.04 eV at worst."], "outcome": "The top is a saddle that was converged on DFT's forces, with a negative curvature along its mode. DFT relaxations from its two sides gave the structures before and after it. Those could stop at 0.05 eV/Å, so either may be a shelf and no true minimum. It's the highest point of a path of several stages, not all of which DFT followed.", "top_above_the_reactants_eV": {"covered": {"rev-vdW-DF2": 1.14, "r²SCAN+rVV10": 1.29, "optB88-vdW": 0.96, "RPBE": 0.9, "range": "0.39 eV, 36% of their mean size (0.33 eV without RPBE)"}, "clean": {"rev-vdW-DF2": 0.65, "r²SCAN+rVV10": 0.56, "optB88-vdW": 0.75, "RPBE": 1.2}}, "top_above_the_free_molecule_eV": {"covered": {"rev-vdW-DF2": -1.49, "r²SCAN+rVV10": -1.85, "optB88-vdW": -1.58, "RPBE": 1.48, "range": "3.33 eV, 208% of their mean size (0.36 eV without RPBE)", "signs": "differ, but only by RPBE's"}, "clean": {"rev-vdW-DF2": -2.87, "r²SCAN+rVV10": -3.45, "optB88-vdW": -2.66, "RPBE": 0.46}}, "rise_of_the_top_from_the_clean_face_eV": {"rev-vdW-DF2": 1.38, "r²SCAN+rVV10": 1.6, "optB88-vdW": 1.08, "RPBE": 1.02, "range": "0.58 eV, 46% of their mean size (0.52 eV without RPBE)", "signs": "agree"}, "entrance": "PET-MAD pressed the molecule through the layer onto the slab and lifted it off in several ways, and DFT relaxed only the highest point of the lowest one or two, with the height of its centre held and springs that keep its bonds from stretching far, which can raise it. A point whose layer then moved by over 0.8 Å is passed over, so the easiest way in may be lower. It lay 3.1 Å from the slab, and at -0.64 eV against the free molecule in rev-vdW-DF2. So no clear barrier over the gas was seen, but the potential may hide one further in.", "rates": {"about": "By transition-state theory, at kT/h over the highest in free energy of the top and the two sides, with no tunnelling, diffusion or count of equivalent paths. Where two fragments meet, a constant is per site, and is to be multiplied by both coverages. The adsorbate's atoms vibrate harmonically on a rigid slab, with imaginary modes and those under 50 cm⁻¹ raised to that, which understates the entropy of what is loosely bound. They leave out the layer's own vibrations and the entropy of its arrangements. The products apart have no energy here, so no rise to them is counted.", "°C": [200, 300, 400], "forward": {"rev-vdW-DF2_zero_point_change_to_the_top_eV": -0.02, "rev-vdW-DF2_prefactor_over_the_top_at_300_°C_per_s": "9.0e+13", "log10_rate_constant_per_s": {"rev-vdW-DF2": [1.9, 4.1, 5.6], "r²SCAN+rVV10": [0.3, 2.8, 4.5], "optB88-vdW": [3.8, 5.6, 6.9], "RPBE": [4.4, 6.2, 7.4], "range": [4.1, 3.4, 2.9], "range_without_RPBE": [3.5, 2.8, 2.4]}}, "from_the_gas": {"about": "Of an ideal gas that is trapped at every collision, and then either leaves or takes this step, on 15 sites a nm². It assumes a free way to where the path begins, which may be a ready hole in the layer, so the real chance may be orders of magnitude lower.", "collisions_per_site_and_s_at_10_Pa": [5000.0, 4500.0, 4200.0], "log10_chance_per_collision_if_the_way_in_is_free": {"rev-vdW-DF2": [0.0, 0.0, 0.0], "r²SCAN+rVV10": [0.0, 0.0, 0.0], "optB88-vdW": [0.0, 0.0, 0.0], "RPBE": [-20.3, -17.6, -15.6], "range": [20.3, 17.6, 15.6], "range_without_RPBE": [0.0, 0.0, 0.0]}}}, "in_rev-vdW-DF2": {"apart": {"Ru(CH2CHCHCH2)(PhEt)*": "Ru to 4 Ru; C to 2 Ru (×2); C to 1 Ru (×2); H to 1 Ru"}, "along_the_path": {"before": {"eV_against_the_top_on_the_structures_mesh": -0.71, "parting_Ru1–C7_Å": 2.23, "bonded": "Ru to 4 Ru; C to 2 Ru (×2); C to 1 Ru (×5)"}, "top": {"eV_against_the_top_on_the_structures_mesh": 0.0, "parting_Ru1–C7_Å": 3.28, "bonded": "Ru to 3 Ru; C to 2 Ru; C to 1 Ru (×3)"}, "after": {"eV_against_the_top_on_the_structures_mesh": -1.41, "parting_Ru1–C7_Å": 4.29, "bonded": "Ru to 3 Ru; C to 2 Ru; C to 1 Ru (×2)"}}, "at_the_top": {"bonds_to_the_slab_Å": {"Ru1–Ru(s)": [2.4, 2.5, 2.57], "C2–Ru(s)": [2.31, 2.45], "C5–Ru(s)": [2.23], "C7–Ru(s)": [2.52], "C9–Ru(s)": [2.18]}, "own_bonds_Å": {"C2–C5": 1.46, "C5–C7": 1.42, "C7–C9": 1.44, "C12–C16": 1.52, "C16–C19": 1.49, "Ru1–C20": 2.46, "C19–C20": 1.41, "Ru1–C22": 2.15, "C20–C22": 1.43, "Ru1–C24": 2.3, "C22–C24": 1.43, "C24–C26": 1.43, "C19–C28": 1.43, "C26–C28": 1.4}, "bader_charge_e": -0.12, "bader_charges_e": {"Ru1": 0.18, "C2": -0.24, "C5": -0.1, "C7": -0.09, "C9": -0.16, "C12": 0.03, "C16": 0.04, "C19": 0.0, "C20": -0.09, "C22": -0.12, "C24": -0.09, "C26": -0.03, "C28": -0.07}, "work_function_eV": {"the_layer_alone": 5.69, "with_it": 4.49}, "wavenumbers_cm-1": "37i 40 44 61 78 82 97 131 146 156 162 165 186 230 248 264 280 290 324 374 400 401 465 482 520 533 587 600 615 704 708 735 753 777 799 853 860 873 879 910 936 947 967 977 989 1017 1022 1026 1029 1072 1120 1132 1134 1144 1195 1203 1266 1311 1325 1328 1332 1362 1384 1393 1411 1422 1439 1441 1443 1459 1514 2478 2847 2926 2933 2946 2991 2993 3007 3018 3021 3036 3064 3067 3076 3087 3092", "to_the_nearest_spectators_Å": ["H3–O(l) 2.26", "H4–O(l) 2.30", "H29–O(l) 2.34"], "structure_Å": "Ru1 0.00 0.00 1.82; C2 -4.57 -2.59 1.94; H3 -4.61 -3.56 2.45; H4 -5.49 -2.04 2.21; C5 -3.32 -1.84 2.12; H6 -2.46 -2.40 2.50; C7 -3.23 -0.43 2.17; H8 -2.24 -0.04 2.45; C9 -4.28 0.55 2.08; H10 -4.02 1.53 2.49; H11 -5.29 0.23 2.38; C12 0.15 -4.38 3.74; H13 -0.78 -4.00 3.29; H14 0.18 -5.46 3.56; H15 0.10 -4.22 4.83; C16 1.37 -3.71 3.13; H17 2.31 -4.19 3.47; H18 1.38 -3.96 2.02; C19 1.50 -2.23 3.24; C20 0.47 -1.42 3.77; H21 -0.40 -1.89 4.21; C22 0.62 0.00 3.88; H23 -0.06 0.58 4.50; C24 1.73 0.60 3.21; H25 1.87 1.69 3.27; C26 2.82 -0.22 2.78; H27 3.77 0.25 2.51; C28 2.71 -1.61 2.79; H29 3.58 -2.23 2.58; Ru(s) -0.22 -1.63 -0.06; Ru(s) -1.56 0.82 -0.05; Ru(s) 1.20 0.76 -0.12; Ru(s) -4.32 -3.83 0.01; Ru(s) -5.60 -1.61 -0.06; Ru(s) -2.92 -1.58 -0.06; Ru(s) -4.26 0.77 -0.08; O(l) -4.29 -5.42 1.21; O(l) -7.01 -0.69 1.13; O(l) 5.24 -3.14 1.21"}}, "notes": ["In RPBE the reactant lies above the free molecule at this structure, so barriers and rates from that state mean little there."], "doubts": ["Some of these results are doubtful; see the notes after them."], "notes_on_the_results": {"doubts": ["Ru(CH2CHCHCH2)(PhEt)* has a pose 0.24 eV lower in rev-vdW-DF2 that counts as broken, though its Ru–C distance is only 2.70 Å, so its energy depends on where a bond is taken to end.", "In rev-vdW-DF2 1 of 7 starts of Ru(CH2CHCHCH2)(PhEt)* didn't stay as they were. The lowest of those became Ru(CH2CHCHCH2)* + PhEt*, 0.24 eV below the given state, which may be short-lived.", "Ru(CH2CHCHCH2)(PhEt)* on the clean face is 0.16 eV higher in rev-vdW-DF2 in the lowest pose found with no bond past the usual limit."]}, "run_times": ["a search for a fragment's layers with the learned potential PET-MAD (137 atoms): 3,325 s on 16 vCPUs (AMD EPYC).", "anneals by molecular dynamics, and relaxations with a learned potential, and not DFT (108 atoms): 91 s on one shared H100.", "relaxations with a learned potential, and not DFT (108 atoms): 1 s on one shared H100.", "rev-vdW-DF2 relaxation of a slab in our DFT code, 4 runs (108 atoms): 76 to 169 s each on 16 vCPUs (AMD EPYC).", "rev-vdW-DF2 single point on a slab in our DFT code, with a search for lower electronic states, 3 runs (108 atoms): 48 to 730 s each on 16 vCPUs (AMD EPYC).", "a search for a fragment's poses with the learned potential PET-MAD (129 atoms): 1,349 s on 16 vCPUs (AMD EPYC).", "a search for a step's saddles with the learned potential PET-MAD, 3 runs (129 to 137 atoms): 3,543 to 14,024 s each on 16 vCPUs (AMD EPYC, Intel Xeon).", "a search for a fragment's poses among spectators with the learned potential PET-MAD (137 atoms): 1,127 s on 16 vCPUs (AMD EPYC).", "rev-vdW-DF2 search for a saddle and its ends in our DFT code, with the learned potential PET-MAD choosing the steps, 2 runs (137 atoms): 6,581 to 20,242 s each on 16 vCPUs (AMD EPYC, Intel Xeon).", "r²SCAN+rVV10 single point on a slab in our DFT code, with a search for lower electronic states, 2 runs (108 to 137 atoms): 320 to 403 s each on 16 vCPUs (AMD EPYC).", "optB88-vdW single point on a slab in our DFT code, with a search for lower electronic states, 2 runs (108 to 137 atoms): 111 to 271 s each on 16 vCPUs (AMD EPYC, Intel Xeon).", "RPBE single point on a slab in our DFT code, with a search for lower electronic states, 2 runs (108 to 137 atoms): 74 to 123 s each on 16 vCPUs (AMD EPYC).", "a run of our DFT code that needed more memory (137 atoms): 3,482 s on 16 vCPUs (Intel Xeon).", "rev-vdW-DF2 single point on a slab in our DFT code, with a search for lower electronic states (137 atoms): 787 s on 32 vCPUs (AMD EPYC).", "rev-vdW-DF2 force constants of an adsorbate by finite differences in our DFT code, 5 runs (137 atoms): 1,051 to 4,675 s each on 16 vCPUs (AMD EPYC, Intel Xeon)."]}